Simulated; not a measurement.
{"material": "amorphous Hf₅₉Zr₄₁ oxynitride with 27% N", "nominal_atomic_percent": {"Hf": 21.36, "N": 17.22, "O": 46.57, "Zr": 14.84}, "how_its_cells_were_made": "The learned potential PET-MAD-S 1.6 cooled 6 melts of about 102 atoms (starting temperature 4100 to 4500 K) at 90 to 300 K/ps, with its pressure corrected to DFT's, to 45% of their starting temperature, and then to 300 K in a few ps. VASP, in r²SCAN+rVV10 without spin, then relaxed each glass's atoms and volume at 0 K. Springs kept the hot anions from pairing. So fast a quench leaves more disorder than a real glass has, and the composition may really crystallise or unmix.", "cell": "Number 2 of 6. One cell's values scatter about the glass's.", "atoms_in_the_cell": {"Hf": 22, "N": 18, "O": 49, "Zr": 16}, "structure": {"method": "A learned potential's quench, last relaxed in r²SCAN+rVV10 by our DFT code.", "cubic_cell_side_angstrom": 11.057, "positions_angstrom": {"Hf": [[5.99, 2.85, 2.16], [2.0, 2.26, 8.39], [9.52, 6.6, 5.94], [9.09, 1.9, 0.46], [3.47, 11.03, 4.09], [10.54, 7.88, 0.66], [6.45, 1.42, 6.52], [3.12, 5.36, 2.91], [6.73, 8.92, 5.29], [0.62, 10.92, 1.37], [9.18, 10.55, 6.32], [6.22, 5.75, 10.49], [3.84, 8.31, 6.08], [1.19, 7.15, 7.84], [8.86, 3.39, 4.02], [7.13, 4.66, 7.32], [5.41, 9.95, 8.29], [5.89, 5.51, 4.57], [2.68, 9.95, 9.82], [0.56, 5.14, 4.62], [8.44, 7.97, 8.49], [3.77, 3.02, 5.12]], "N": [[0.6, 6.91, 5.84], [4.91, 9.43, 4.57], [8.04, 2.32, 2.35], [9.87, 4.6, 5.67], [3.5, 9.69, 7.57], [4.81, 4.11, 3.42], [6.63, 7.07, 0.92], [10.14, 1.92, 4.81], [0.49, 6.23, 10.9], [2.09, 3.9, 4.3], [1.71, 0.28, 8.68], [10.06, 3.7, 10.96], [2.25, 1.14, 5.53], [5.11, 4.61, 6.23], [2.56, 0.29, 0.46], [4.85, 1.99, 0.64], [4.76, 10.15, 10.26], [0.25, 3.13, 8.19]], "O": [[5.91, 0.87, 2.73], [1.78, 5.37, 8.8], [7.45, 6.09, 6.01], [5.74, 4.05, 8.73], [8.73, 8.68, 1.73], [5.52, 1.14, 8.26], [6.16, 9.55, 1.9], [2.29, 9.24, 5.04], [3.59, 9.75, 2.37], [9.8, 0.4, 2.01], [1.37, 11.05, 3.27], [10.11, 6.61, 8.09], [7.55, 4.99, 3.4], [0.84, 2.19, 1.75], [2.46, 7.92, 9.68], [9.66, 7.31, 4.07], [7.41, 6.14, 8.88], [5.69, 8.17, 6.88], [1.33, 6.39, 3.21], [8.82, 3.96, 8.15], [6.61, 7.47, 3.83], [7.7, 2.08, 10.11], [4.35, 5.87, 9.8], [0.4, 8.88, 2.16], [2.99, 2.96, 9.93], [2.3, 4.51, 1.18], [9.16, 8.31, 10.31], [10.75, 0.53, 7.2], [3.09, 3.29, 7.07], [9.04, 9.98, 8.31], [8.55, 8.43, 6.46], [4.18, 6.69, 4.19], [3.35, 1.71, 2.98], [6.33, 4.07, 0.43], [0.61, 9.03, 8.0], [10.83, 9.79, 5.38], [6.77, 8.73, 9.28], [9.72, 6.18, 1.56], [7.45, 3.17, 5.74], [8.04, 10.35, 4.5], [7.68, 11.02, 0.52], [8.39, 1.24, 7.06], [10.57, 0.83, 10.68], [6.72, 10.5, 6.68], [3.61, 6.85, 1.51], [3.12, 6.68, 7.06], [4.94, 1.34, 5.22], [10.53, 4.16, 3.14], [0.6, 9.53, 10.76]], "Zr": [[0.92, 1.89, 3.89], [2.74, 2.29, 0.86], [7.85, 0.07, 2.58], [10.5, 4.66, 9.2], [2.55, 6.28, 10.78], [4.69, 11.0, 1.08], [10.76, 10.63, 9.16], [7.29, 9.03, 0.22], [0.09, 4.66, 1.25], [4.84, 8.21, 2.7], [9.87, 2.65, 6.8], [3.85, 4.97, 7.92], [1.51, 10.58, 6.61], [8.1, 6.84, 2.46], [5.83, 2.4, 9.95], [0.52, 8.39, 4.16]]}}, "density": {"method": "The volume that VASP's r²SCAN+rVV10 gave after the learned potential's quench.", "known_error": "It was 4% from the measured density (root mean square) in 45 oxide glasses and dense films.", "g_per_cm3": 7.89}, "thermal_conductivity": {"method": "Calculated by the harmonic theory of Allen and Feldman, in r²SCAN+rVV10 without spin, by our plane-wave PAW DFT code. That relaxed the cell's atoms again at its volume, to 0.003 eV/Å, and found its force constants by perturbation theory, at 500 eV and Γ. They were interpolated to 4×4×4 wavevectors, with the long-ranged forces of the Born charges. A mode's diffusivity sums its couplings to the others by the heat flux, and we gave that sum's delta function a Gaussian's standard deviation of 1.1 meV, which is four spacings of the lower half of the modes. The modes have Bose–Einstein statistics, and the structure is frozen at every temperature. Anharmonicity, the long free paths of sound waves, any electrons' heat and a film's interfaces are left out.", "known_error": "It usually reads low, and it failed its check on films. For about 55 bulk oxide glasses at room temperature, it gave a median 0.8 of the measured value, and 0.65 to 1.1 for eight in ten. About a quarter of those were measured as diffusivities, which we multiplied by our own heat capacities. For 19 oxide and nitride films the median was 0.8 too, but that range was 0.5 to 1.6, and it predicted the changes between one laboratory's films no better than assuming none. In–Zn and In–Ga–Zn oxides read 0.45 to 0.75, and no oxide of Hf or Zr could be checked. Other temperatures are nearly unchecked, and the cold values can be much lower still, as Si₃N₄'s was at 100 K.", "at_300_k_w_per_m_k": 0.834, "along_x_y_and_z_at_300_k_w_per_m_k": [0.869, 0.788, 0.845], "by_temperature_w_per_m_k": {"100 K": 0.424, "150 K": 0.579, "200 K": 0.693, "250 K": 0.775, "300 K": 0.834, "400 K": 0.907, "500 K": 0.947, "600 K": 0.971}}, "dielectric_response": {"method": "Perturbation theory in r²SCAN+rVV10 by our DFT code, on a shifted 2×2×2 mesh, with the ions' part from the harmonic modes at Γ. One soft mode can dominate that part in a cell.", "known_error": "These weren't themselves checked against measurements. In 356 oxide cells both constants were a median 2% above those of a method in VASP, whose static constant erred by about 25% against measured oxides. That one was 1.6 to 1.8 times too high for five of nine films with much La or Zr, and only 0.4 to 0.6 of the four highest measured constants, those of Nb₂O₅, SrTa₂O₆, LaLuO₃ and a bismuth borate.", "electronic_dielectric_constant": 5.34, "static_dielectric_constant": 23.8, "mean_born_charges_e": {"Hf": 4.93, "N": -3.22, "O": -2.67, "Zr": 5.03}}, "notes_on_the_results": {"remarks": ["3 of the 6 melts showed Bragg peaks at first, and ended amorphous only when cooled again, faster."]}, "run_times": ["r²SCAN+rVV10 relaxation, perturbation theory with a field and Allen–Feldman sums in our DFT code (105 atoms): 860 s on 16 vCPUs (AMD EPYC)."]}